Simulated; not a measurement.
{"step": "CH3CH2I* → CH3CHI* + H*", "covered_by": "Me-amd*, 5 in the cell, or 3.1 a nm²", "abbreviations": {"Me-amd": "N,N'-dimethylacetamidinate, C4H9N2"}, "face": "Ru(0001)", "about": "Part of a network of reactions for the thermal atomic layer deposition of Ru on itself. The slab was cut from the crystal at rev-vdW-DF2's lattice (a = 2.711, c = 4.276 Å), and is 6.4 Å thick, with its lowest 50% of atoms held. In rev-vdW-DF2's tests of this slab with Cl, CO and an adatom, a finer k-mesh than the energies' moved an energy of adsorption by up to 0.01 eV (0.5%), a wider cell (where the site was the same) by 0.01 eV (0.6%), and more held layers by 0.07 eV (3.3%), where the percentages are of those energies' mean size.", "method": "Plane-wave PAW DFT in our DFT code. rev-vdW-DF2 made the structures and vibrations, from starts that learned potentials proposed, and r²SCAN+rVV10, optB88-vdW and RPBE are single points on those structures. optB88-vdW is close kin to rev-vdW-DF2, so their agreement shows little. RPBE has no dispersion, so it binds large fragments too weakly, to the slab and to each other. A star marks what is adsorbed. Energies are electronic, with no zero-point energy unless they say so. PET-MAD ran with D3 dispersion. The slab is Ru100, with its lowest 50 atoms held, in a cell of 1.59 nm² by 25 Å, with a dipole correction. Its k-mesh is 2×2 shifted for structures and 3×3 shifted for energies, which are extrapolated from a Gaussian smearing of 0.2 eV. Each energy had a search for lower electronic states. rev-vdW-DF2's also tested for a magnet, and the other methods have spin only where it found one. In a bond or a structure the slab's atoms are marked (s) and the layer's (l), and z is from the slab's highest atom under the layer alone. Atoms count as bonded within 1.22 times the sum of their covalent radii plus 0.1 Å, and hollows of different stacking aren't told apart. Wavenumbers are with the slab held still, so by the reduced mass the stretch of a bond to one of its atoms is too low, by up to about half where that atom is much the lighter. The layer is held still too, so the stretch of a heavy atom's bond to one of its light atoms can be several times too low. The layer's copies are spectators, and whatever the equation names is added to them. Every structure has that same count, which stay whole on the slab but are arranged anew, and its energy is taken against the layer alone, as its own search arranged it, which needn't be the lowest way. What is added can squeeze the spectators into the rest of a small cell, which can cost more than on a wide face at this coverage. Only a metal atom that is added, bare or in a complex, may bond to spectators, and not if one of its ligands is their like. Any other bond to one counts as another species, and so as another step. Whether such a layer would form, or last at a process's temperature, isn't tested here. Each reactant and product is at its lowest found, in a cell of its own with the whole layer.", "the_layer_alone_in_rev-vdW-DF2": {"copies_by_their_bonds": {"N to 1 Ru (×2)": 3, "N to 1 Ru; N to 2 Ru": 2}}, "search": "The learned potential PET-MAD began 18 scans and 40 guesses with the bonds half made, tried tops in 96 further arrangements of the spectators, and refined the lowest. DFT tried 2 of its lowest paths, and a lower one may exist. Moves between sites, of the spectators too, are taken to be faster than the step.", "known_errors": ["Against 15 barriers of small molecules on Ru, Rh, Ir and NiAl, derived from measurements (three are those of functionals that match molecular beams, one of them RPBE), the mean absolute error was 0.41 eV (46% of the mean size) in rev-vdW-DF2, 0.50 (55%) in r²SCAN+rVV10, 0.35 (39%) in optB88-vdW and 0.16 (18%) in RPBE. On average rev-vdW-DF2 put the 7 from the gas 0.56 eV (77%) too low, the 5 splittings on the surface 0.29 eV (31%) too low and the 3 recombinations 0.28 eV (22%) too high. In rev-vdW-DF2, 29 differences between them of over 0.2 eV (0.87 on average) were 58% off, and 86% had the right sign. So rev-vdW-DF2 missed our pass mark (0.2 eV and 25%, with differences under 50% off and 85% right in sign). RPBE met it. Trends between faces are barely tested. No measured case had a halogen, a precursor or a large ligand, or was on Mo or a silicide.", "That check is of clean faces. Among spectators only two values were checked, water's binding among O on Ru and CO's barrier to burning among O on Rh (with 0.44 of a layer, against the measured 0.5), and the mean absolute error was 0.18 eV (20% of the mean size) in rev-vdW-DF2, 0.33 (37%) in r²SCAN+rVV10, 0.18 (21%) in optB88-vdW and 0.27 (30%) in RPBE. These are too few for a pass.", "A lower arrangement may exist. A fragment that is no step's reactant has seldom had such a start.", "Of 161 random states and tops on covered faces, a search twice as long from another seed found one lower by over 0.1 eV for 29 (18%), by 1.12 eV at most, and only a higher one for 25. It found one for 1 of the 2 that had none.", "In 14 random cases with no spin in the narrower cells, VASP's r²SCAN+rVV10 gave the saddles' heights over their two ends within 0.008 eV of this program's on average (1.0% of their mean size), and 0.04 eV at worst."], "outcome": "The top is a saddle that was converged on DFT's forces, with a negative curvature along its mode. DFT relaxations from its two sides gave the structures before and after it. Those could stop at 0.05 eV/Å, so either may be a shelf and no true minimum.", "top_above_the_reactants_eV": {"covered": {"r²SCAN+rVV10": 1.74, "optB88-vdW": 1.8, "RPBE": 2.11}}, "top_above_the_free_molecule_eV": {"covered": {"r²SCAN+rVV10": 0.88, "optB88-vdW": 1.18, "RPBE": 3.56, "signs": "agree"}}, "top_above_the_products_eV": {"covered": {"r²SCAN+rVV10": 0.38, "optB88-vdW": 0.31, "RPBE": 0.34}}, "reaction_energy_eV": {"covered": {"rev-vdW-DF2": 1.41, "r²SCAN+rVV10": 1.36, "optB88-vdW": 1.49, "RPBE": 1.77, "range": "0.41 eV, 27% of their mean size (0.13 eV without RPBE)", "signs": "agree"}, "clean": {"rev-vdW-DF2": 1.46, "r²SCAN+rVV10": 1.46, "optB88-vdW": 1.64, "RPBE": 1.84}}, "rates": {"about": "By transition-state theory, at kT/h over the highest in free energy of the top and the two sides, with no tunnelling, diffusion or count of equivalent paths. Where two fragments meet, a constant is per site, and is to be multiplied by both coverages. The adsorbate's atoms vibrate harmonically on a rigid slab, with imaginary modes and those under 50 cm⁻¹ raised to that, which understates the entropy of what is loosely bound. They leave out the layer's own vibrations and the entropy of its arrangements.", "°C": [200, 300, 400], "forward": {"rev-vdW-DF2_zero_point_change_to_the_top_eV": -0.12, "rev-vdW-DF2_prefactor_over_the_top_at_300_°C_per_s": "1.3e+12", "log10_rate_constant_per_s": {"rev-vdW-DF2": [-5.4, -2.3, -0.1], "r²SCAN+rVV10": [-5.2, -2.1, 0.0], "optB88-vdW": [-5.8, -2.7, -0.4], "RPBE": [-9.1, -5.4, -2.7], "range": [3.9, 3.3, 2.7], "range_without_RPBE": [0.6, 0.6, 0.4]}}, "backward": {"rev-vdW-DF2_zero_point_change_to_the_top_eV": 0.07, "rev-vdW-DF2_prefactor_over_the_top_at_300_°C_per_s": "1.5e+13", "log10_rate_constant_per_s": {"rev-vdW-DF2": [8.6, 9.5, 10.1], "r²SCAN+rVV10": [8.3, 9.2, 9.9], "optB88-vdW": [9.1, 9.9, 10.4], "RPBE": [8.8, 9.7, 10.2], "range": [0.8, 0.7, 0.5], "range_without_RPBE": [0.8, 0.7, 0.5]}}, "from_the_gas": {"about": "Of an ideal gas that is trapped at every collision, and then either leaves or takes this step, on 15 sites a nm². It assumes a free way to where the path begins, which may be a ready hole in the layer, so the real chance may be orders of magnitude lower.", "collisions_per_site_and_s_at_10_Pa": [6500.0, 5900.0, 5400.0], "log10_chance_per_collision_if_the_way_in_is_free": {"rev-vdW-DF2": [-15.4, -13.3, -11.8], "r²SCAN+rVV10": [-12.4, -10.8, -9.7], "optB88-vdW": [-15.5, -13.4, -11.9], "RPBE": [-40.9, -34.4, -29.8], "range": [28.5, 23.6, 20.1], "range_without_RPBE": [3.1, 2.6, 2.2]}}}, "in_rev-vdW-DF2": {"apart": {"CH3CH2I*": "I to 3 Ru", "CH3CHI*": "I to 1 Ru", "H*": "H to 3 Ru"}, "along_the_path": {"before": {"eV_against_the_top_on_the_structures_mesh": -1.0, "parting_C5–H6_Å": 1.1, "bonded": "I to 1 Ru"}, "top": {"eV_against_the_top_on_the_structures_mesh": 0.0, "parting_C5–H6_Å": 1.45, "bonded": "C to 1 Ru; H to 1 Ru; I to 1 Ru"}, "after": {"eV_against_the_top_on_the_structures_mesh": -2.29, "parting_C5–H6_Å": 2.96, "bonded": "C to 3 Ru; H to 2 Ru; H to 1 Ru; I to 3 Ru"}}, "at_the_top": {"bonds_to_the_slab_Å": {"C5–Ru(s)": [2.25], "H6–Ru(s)": [1.68], "I8–Ru(s)": [2.66]}, "own_bonds_Å": {"C1–H2": 1.1, "C1–H3": 1.1, "C1–H4": 1.1, "C1–C5": 1.52, "C5–H7": 1.09, "C5–I8": 2.32}, "bader_charge_e": -0.23, "bader_charges_e": {"C1": 0.03, "H2": -0.0, "H3": -0.01, "H4": 0.01, "C5": -0.27, "H6": 0.0, "H7": 0.06, "I8": -0.05}, "work_function_eV": {"the_layer_alone": 2.63, "with_it": 2.65}, "wavenumbers_cm-1": "1007i 27 60 102 145 179 254 290 299 347 362 823 911 969 1019 1176 1341 1426 1432 1824 2927 2994 3025 3037", "to_the_nearest_spectators_Å": ["H2–H(l) 2.03", "H4–C(l) 2.46", "H7–C(l) 2.46"], "structure_Å": "C1 0.00 0.00 3.63; H2 1.02 -0.36 3.82; H3 -0.29 0.66 4.47; H4 -0.67 -0.87 3.65; C5 -0.13 0.74 2.31; H6 0.76 -0.05 1.47; H7 -1.11 1.21 2.24; I8 1.19 2.64 2.60; Ru(s) -0.09 0.40 0.09; Ru(s) 1.26 2.77 -0.06; H(l) 2.76 -1.37 3.60; C(l) -2.82 -1.50 2.65; C(l) -2.94 2.73 2.87"}}, "notes": ["Some of the clean face's values are from a cell of another width.", "The clean face's top is no saddle.", "Past the top further bonds part, to give CH3CH* + H* + I*, so the path doesn't end at the equation's products.", "Where a top lies below the reactants or the products, the barrier is only the rise to the higher of those.", "In RPBE the reactant lies above the free molecule at this structure, so barriers and rates from that state mean little there."], "doubts": ["Some of these results are doubtful; see the notes after them."], "notes_on_the_results": {"doubts": ["In rev-vdW-DF2 1 of 3 starts of CH3CHI* on the clean face didn't stay as they were. The lowest of those became CH3CH* + I*, 3.35 eV below the given state, which may be short-lived."]}, "run_times": ["a search for a fragment's layers with the learned potential PET-MAD (220 atoms): 5,787 s on 16 vCPUs (AMD EPYC).", "anneals by molecular dynamics, and relaxations with a learned potential, and not DFT (175 atoms): 136 s on one shared H100.", "relaxations with a learned potential, and not DFT (175 atoms): 3 s on one shared H100.", "rev-vdW-DF2 relaxation of a slab in our DFT code, 4 runs (175 atoms): 212 to 501 s each on 16 vCPUs (AMD EPYC).", "rev-vdW-DF2 single point on a slab in our DFT code, with a search for lower electronic states, 3 runs (175 to 183 atoms): 58 to 2,139 s each on 16 vCPUs (AMD EPYC, Intel Xeon).", "a search for a fragment's poses with the learned potential PET-MAD (108 atoms): 499 s on 16 vCPUs (AMD EPYC).", "a search for a step's saddles with the learned potential PET-MAD, 2 runs (108 to 183 atoms): 3,482 to 7,609 s each on 16 vCPUs (AMD EPYC, Intel Xeon).", "a search for a fragment's poses among spectators with the learned potential PET-MAD (183 atoms): 1,036 s on 16 vCPUs (AMD EPYC).", "rev-vdW-DF2 search for a saddle and its ends in our DFT code, with the learned potential PET-MAD choosing the steps (183 atoms): 16,511 s on 16 vCPUs (Intel Xeon).", "r²SCAN+rVV10 single point on a slab in our DFT code, with a search for lower electronic states, 2 runs (175 to 183 atoms): 311 to 916 s each on 16 vCPUs (AMD EPYC, Intel Xeon).", "optB88-vdW single point on a slab in our DFT code, with a search for lower electronic states, 2 runs (175 to 183 atoms): 117 to 151 s each on 16 vCPUs (AMD EPYC, Intel Xeon).", "RPBE single point on a slab in our DFT code, with a search for lower electronic states, 2 runs (175 to 183 atoms): 86 to 200 s each on 16 vCPUs (AMD EPYC, Intel Xeon).", "rev-vdW-DF2 force constants of an adsorbate by finite differences in our DFT code, 2 runs (183 atoms): 1,257 to 1,612 s each on 16 vCPUs (Intel Xeon)."]}